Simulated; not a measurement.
{"formula": "LiBr7", "space_group": "P-1", "property": "refractive index and optical absorption", "method": {"name": "r²SCAN+rVV10 by independent particles, moved to HSE06's gap, without excitons, local fields, phonons or spin–orbit coupling", "program": "dft", "known_error": "In our tests on 54 crystals with direct gaps over 1.2 eV, it missed the refractive index measured below the gap by 3% on average, while Abbe numbers were about a quarter too high, and absorption near the edge was often only half the measured."}, "notes": ["Local fields would lower the index and the absorption most for light polarised perpendicular to its layers. In our tests on four layered semiconductors, that index less the one within the layers was 0.2 to 0.6 too high, so a large birefringence may be half the real one, and a small one many times too small or of the wrong sign.", "The onsets share the error of HSE06's gap. In our tests on 150 semiconductors to which it gave 1 to 4 eV, HSE06 missed the measured gap by 0.3 eV on average, and was up to about 1 eV too narrow in ionic ones.", "Coordinates of k are in the reciprocal axes of the conventional cell.", "The remaining notes are on the crystal's structure and ground state.", "The gap of a halide in r²SCAN+rVV10 is typically 25 to 35% too narrow, by our tests."], "caution": "The crystal's structure or ground state is in some doubt; see the notes after the results.", "values": {"refractive_index_at_long_wavelengths": 2.47, "electronic_permittivity": 6.08, "refractive_index_at_589_nm": 2.88, "refractive_index_at_589_nm_by_polarisation": {"perpendicular to the ac plane": 1.68, "at 48° from c": 3.1, "at 37° from a": 3.53}, "birefringence_at_long_wavelengths": 1.291, "birefringence_at_589_nm": 1.852, "abbe_number": null, "onset_of_direct_absorption_at_1_per_μm_eV": 2.55, "onset_above_band_gap_eV": 0.19, "onset_of_direct_absorption_at_10_per_μm_eV": 2.67, "direct_absorption_at_589_nm_per_μm": 0, "efficiency_of_an_ideal_solar_cell_0.5_μm_thick_by_direct_absorption_percent": 11.5}, "structure": {"cell": {"a": 8.337, "b": 7.559, "c": 8.612, "alpha": 96.98, "beta": 101.01, "gamma": 66.23}, "sites": [["Li", "2i", 0.2066, 0.4757, 0.1486], ["Br", "2i", 0.0648, 0.2256, 0.9684], ["Br", "2i", 0.0973, 0.2384, 0.2659], ["Br", "2i", 0.1454, 0.2483, 0.573], ["Br", "2i", 0.1739, 0.7377, 0.4177], ["Br", "2i", 0.464, 0.7588, 0.8181], ["Br", "2i", 0.4638, 0.7526, 1.0969], ["Br", "2i", 0.5304, 0.2552, 0.5796]], "relaxed_in": "r²SCAN+rVV10", "starting_structure": "a calculated one from the Open Quantum Materials Database"}, "ground_state": {"method": "r²SCAN+rVV10", "program": "dft", "energy_above_hull_meV_per_atom": 38, "magnetic_order": "none"}, "notes_on_the_results": {"notes": ["Every transition is moved up by 0.88 eV, which makes the least direct gap 2.37 eV, as in HSE06. That is also its band gap.", "The transition across r²SCAN+rVV10's least direct gap, at the zone-boundary point k = (0.5, 0, −0.5), is forbidden or nearly so: its Kane energy 2|p|²/m is under 0.01 eV. The first transition at that point whose mean Kane energy is 1 eV or more lies 0.41 eV higher.", "Some polarisation reaches 1 per μm at 2.51 eV, and at 3.21 eV all of them do, a spread of 0.70 eV. The first polarisation lies at 5° from a and the last perpendicular to the ac plane, 86° apart.", "Up to 9 eV, the mean ε₂, smoothed by 0.1 eV, has peaks of 9.3 at 2.9 eV and 13 at 3.7 eV.", "The mean index rises by 0.7322 from 656 to 486 nm, for an Abbe number of 2.6, which doesn't count, since the crystal absorbs at or near those wavelengths.", "Sunlight (AM1.5G) offers 8.0 mA/cm² above the band gap of 2.37 eV, of which a film 500 nm thick on a mirror, with no reflection at its front, absorbs 6.1. With only the radiative loss of a perfect absorber with that gap, a film's efficiency would be 11.5%.", "The remaining notes are on the crystal's structure and ground state.", "The crystal's relaxation moved far from the starting structure."]}, "run_times": {"this_property": ["HSE06 single point with band energies, 2 runs (16 atoms, 36 k-points): 27 s (bands at 1 k-point) and 37 s (bands at 9 k-points) on 32 vCPUs (Intel Xeon).", "r²SCAN+rVV10 single point with independent-particle optics (16 atoms, 48 k-points, 137 bands, k·p interpolation between the k-points): 55 s on 16 vCPUs (Intel Xeon).", "r²SCAN+rVV10 single point with independent-particle optics (16 atoms, 48 k-points, 1 k-point for the optics, 26 empty bands): 29 s on 16 vCPUs (Intel Xeon).", "Together these used 57 vCPU-minutes."]}}